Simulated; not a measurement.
{"title": "Diffusion of Ni through HfB₂, by Hf vacancies", "series": ["Guests in HfB₂, on the Hf site", "Ni in conducting borides, oxides and phosphides, on a metal's site"], "method": "Plane-wave PAW DFT in our DFT code, in a neutral periodic cell of the ideal crystal, of fixed size, at 0 K, with no zero-point energy or spin–orbit coupling. The learned potential PET-OMat-S 1.0 proposed starting structures, and gives none of the values. r²SCAN relaxed them with quicker settings: a 2×2×2 k-mesh, a smearing of 0.2 eV, coarser grids, larger cores for a host's late metals, and plane waves that fade out around 390 eV. r²SCAN's energies are single points at those structures, on a 5×5×5 mesh (interpolated from a coarser one) with that cutoff at 510 eV and a search for lower electronic and magnetic states, and are extrapolated from a smearing of 0.1 eV to none. PBEsol, RPBE and optB86b-vdW gave single points on the coarse mesh, with spin only where r²SCAN has moments and with those structures stretched to each one's own lattice, and take r²SCAN's correction for the mesh. HSE06 did likewise at r²SCAN's lattice, for r²SCAN's lowest form and highest saddle alone, though a hybrid on so coarse a mesh is unreliable in a conductor.", "search": "The potential found 17 forms and tried 96 paths between them. r²SCAN then made 17 relaxations, screened the saddles that could matter by single points, and made 10 climbing-image elastic bands, from bent starts. No saddle's vibrations were calculated. The search allows one vacancy, within 5.7 Å of the guest, and at most one host atom on a wrong site, so it leaves out clusters of vacancies. This is diffusion through the perfect lattice, while in a real film grain boundaries are often much faster.", "definitions": "The migration barrier is the highest saddle of the lowest path found on which the guest can travel without end, over the defect's lowest form. The pair has to travel as a whole, so the vacancy must also get round the guest, or leave it and come back. A binding energy is positive where the two attract. The activation energies are the highest saddle over the lone guest on its site, with and without the cost of making the vacancy, and hold at low temperature while few guests are paired. But where a vacancy costs less than the binding energy, most guests on these sites are paired in equilibrium, so the one with equilibrium vacancies counts from the pair, and equals the migration barrier. Clusters aren't allowed for. A guest that prefers another sort of site has to pay that difference too. A removed host atom goes to a reservoir at either of two limits. Each is where the host meets that pure element (hexagonal close-packed Hf; α-rhombohedral B) or, if that comes first, where the other element's vacancies cost nothing. Each method has its own limits, which are named as in r²SCAN. These are outer bounds, which ignore antisites, the host's other compounds and any that the guest would form. A relaxation volume is by how much the defect would swell the crystal at a fixed shape (which the bulk modulus also assumes), and directions are on the conventional cell's three axes.", "known_errors": "Against measurements, the main method's activation energies with equilibrium vacancies, taken at a pure element's chemical potential or midway between the two and not at these records' narrower limits, were 51% off on average (2.25 eV, and at worst 101% too high, for Mo in MoSi₂) for 10 cases in TiC, ZrC, NbC, NiAl, MoSi₂, TiSi₂, CoSi₂ and TiN, and 9 were too high. That misses our mark for the values. The other functionals erred alike. The cell's size and the search's limits explain a part. The rest, which wasn't tested, is probably that real samples are off stoichiometry, and diffuse by clusters of defects or along boundaries. So diffusion in a real film may be many decades faster. The barrier wasn't checked apart from the other terms. In tests, a final mesh 1.6 times as dense moved 9 barriers by 0.01 eV on average (0.4% of their size, and 0.03 eV at most), and 21 vacancies' formation energies by 0.03 eV on average (1.4% of their size, and 0.13 eV at most). Cells of twice the size moved 14 barriers by 0.09 eV on average (3.0% of their size, and 0.39 eV at most), and 12 vacancies' formation energies by 0.07 eV on average (2.3% of their size, and 0.29 eV at most). VASP in our DFT code's place moved 7 barriers by 0.01 eV on average (0.3% of their size, and 0.02 eV at most), and 4 vacancies' formation energies by 0.01 eV on average (0.3% of their size, and 0.02 eV at most). The search can miss a lower path or form. Of 53 routes that a test searched again, twice as hard and with other potentials, 4 ended with a saddle or a resting form over 0.1 eV lower, and 2 with one that much higher, by up to 23% of the barrier. Binding energies are less sure in proportion. The denser mesh moved 7 of them by 0.03 eV on average (9% of their size, and 0.06 eV at most), and the larger cells moved 10 by 0.04 eV (10%, and 0.14 eV at most).", "doubts": ["Some of these results are doubtful; see the notes after them."], "host": {"name": "HfB₂", "structure": "AlB₂ type", "space_group": "P6/mmm (191)", "r²SCAN lattice constants, Å": [3.137, 3.137, 3.479], "r²SCAN bulk modulus, GPa": 258, "supercell": "192 sites, at least 12.55 Å from their images", "formation energy, eV per atom": {"r²SCAN": -1.07, "PBEsol": -1.08, "RPBE": -0.98, "optB86b-vdW": -1.04}, "r²SCAN mean Bader charges, e": {"Hf": 1.7, "B": -0.85}, "r²SCAN chemical potentials, in eV from the pure elements'": {"Hf-rich": {"Hf": 0.0, "B": -1.6}, "B-rich": {"Hf": -3.21, "B": 0.0}}}, "values": {"migration barrier, eV": {"r²SCAN": 4.3, "PBEsol": 4.44, "RPBE": 4.12, "optB86b-vdW": 4.21, "HSE06": 4.47}, "vacancy's formation energy, eV": {"against pure Hf": {"r²SCAN": 4.62, "PBEsol": 5.1, "RPBE": 4.33, "optB86b-vdW": 4.76}, "Hf-rich": {"r²SCAN": 4.62, "PBEsol": 5.1, "RPBE": 4.33, "optB86b-vdW": 4.76}, "B-rich": {"r²SCAN": 1.41, "PBEsol": 1.86, "RPBE": 1.4, "optB86b-vdW": 1.63}}, "activation energy with equilibrium vacancies, eV": {"Hf-rich": {"r²SCAN": 9.27, "PBEsol": 9.82, "RPBE": 8.72, "optB86b-vdW": 9.23}, "B-rich": {"r²SCAN": 6.06, "PBEsol": 6.58, "RPBE": 5.78, "optB86b-vdW": 6.11}}, "binding energy of the lowest pair, eV": {"r²SCAN": -0.35, "PBEsol": -0.28, "RPBE": -0.27, "optB86b-vdW": -0.26}, "activation energy at a fixed concentration of vacancies, eV": {"r²SCAN": 4.65, "PBEsol": 4.72, "RPBE": 4.39, "optB86b-vdW": 4.47}, "r²SCAN binding energy of a pair 5.43 Å apart, partly with the quicker settings, eV": -0.48, "the path's highest hop that moves the guest": {"in which": "an atom of Hf moves 3.02 Å", "its top over the lowest pair, eV": {"r²SCAN": 4.3, "PBEsol": 4.44, "RPBE": 4.12, "optB86b-vdW": 4.21, "HSE06": 4.47}}, "directions": "That barrier is for travel within the (0 0 1) plane or any equivalent. No way in all three dimensions was established. A vacancy that goes further than 5.7 Å from the guest wasn't tried, and might open more directions at that barrier.", "agreement": "r²SCAN, PBEsol, RPBE and optB86b-vdW put the migration barrier from 4.12 to 4.44 eV, a spread of 7% of r²SCAN's value."}, "rates": {"about": "Each is log₁₀ of a rate in s⁻¹, as ν exp(−E/kT) with that functional's energy. ν is 3.6 THz, the frequency in a sine-shaped well of the limiting hop's r²SCAN height, length and mass. That leaves out the entropy and the number of equivalent hops, which can add two or more decades, and an error of 0.1 eV is 0.75 decades at 400 °C.", "one pair's passages over the highest saddle": {"100 °C": {"r²SCAN": -45.5, "PBEsol": -47.4, "RPBE": -43.0, "optB86b-vdW": -44.3}, "400 °C": {"r²SCAN": -19.6, "PBEsol": -20.7, "RPBE": -18.3, "optB86b-vdW": -19.0}, "800 °C": {"r²SCAN": -7.6, "PBEsol": -8.3, "RPBE": -6.8, "optB86b-vdW": -7.2}}}, "the lowest form, in r²SCAN": {"form": "The guest is on a site of Hf, 0.65 Å from its centre. Empty site: Hf (3.2 Å from the guest).", "guest's nearest atoms' distances, Å": {"B": [2.12, 2.12, 2.13, 2.13, 2.16, 2.16]}, "guest's Bader charge, e": 0.27, "guest's Bader volume, Å³": 11.1, "guest's moment, μB": 0.0, "relaxation volume, Å³": -4.6, "atoms around the guest (x y z from it, Å)": "B 1.56 -0.88 1.13; B -0.01 -1.79 1.14; B -1.55 -0.90 1.13; B -1.55 0.91 1.13; B 0.02 1.84 1.13; B 1.58 0.93 1.13; Hf 0.01 0.03 2.87; B 1.54 -0.87 -2.39; B -1.53 0.90 -2.39; B -0.01 -1.77 -2.41; B -1.53 -0.89 -2.41; B 0.02 1.82 -2.40; B 1.56 0.93 -2.41; Hf 1.52 -2.66 -0.64; Hf -3.06 0.00 -0.64; Hf 3.10 0.03 -0.65; Hf -1.53 2.71 -0.65; Hf 1.56 2.71 -0.65"}, "the highest saddle, in r²SCAN": {"on a hop in which": "an atom of Hf moves 3.02 Å", "that atom's nearest atoms' distances, Å": {"B": [2.14, 2.14, 2.44, 2.44, 2.5, 2.5, 2.66, 2.66], "Ni": [2.68]}, "guest's nearest atoms' distances, Å": {"B": [2.12, 2.12, 2.28, 2.28, 2.38, 2.38], "Hf": [2.6, 2.65, 2.68]}, "guest's Bader charge, e": 0.0, "guest's Bader volume, Å³": 10.9, "guest's moment, μB": 0.0, "relaxation volume, Å³": 0.4, "atoms around the guest (x y z from it, Å)": "B 0.07 1.17 -1.76; B 0.07 1.17 1.77; B -1.46 0.24 -1.74; B -1.46 0.23 1.74; B 1.60 0.24 -1.75; B 1.60 0.24 1.75; Hf -1.52 2.10 0.00; Hf 1.63 2.08 0.00; Hf 0.26 -2.67 0.00; B -1.44 -1.60 -1.75; B -1.44 -1.60 1.75; B 1.60 -1.59 -1.81; B 1.60 -1.59 1.81; Hf -2.97 -0.71 0.00; Hf 3.09 -0.70 0.00; B 0.06 -2.48 -2.12; B 0.06 -2.48 2.12; B 0.06 2.98 -1.75; B 0.06 2.98 1.75"}, "path": {"about": "Energies here are r²SCAN's with the quicker settings, over form A, which is the lowest with the final ones. These hops can be repeated without end, and each round advances the guest by 2.72 Å along [1 -1 0] on average.", "forms": {"A": {"energy, eV": 0.0, "form": "The guest is on a site of Hf, 0.65 Å from its centre. Empty site: Hf (3.2 Å from the guest)."}, "B": {"energy, eV": 0.03, "form": "The guest is on a site of Hf, 0.68 Å from its centre. Empty site: Hf (2.5 Å from the guest)."}}, "hops": [{"from": "A", "to": "B", "in which": "an atom of Hf moves 3.02 Å", "top, eV": 4.28}, {"from": "B", "to": "B", "in which": "the guest moves 1.77 Å", "top, eV": 0.66}, {"from": "B", "to": "A", "in which": "an atom of Hf moves 3.02 Å", "top, eV": 4.28}]}, "notes_on_the_results": {"doubts": ["In r²SCAN the guest and a vacancy on the Hf sites still repel by 0.48 eV when 5.43 Å apart. If that comes from the cell's size, that site's solution, binding and activation energies are off by up to as much.", "The search stopped with hops still untried that might give a lower path."]}, "run_times": ["r²SCAN relaxation of the perfect supercell, in our DFT code (192 atoms): 156 s on 16 vCPUs (AMD EPYC).", "r²SCAN single points at the full cutoff, on the fine mesh with a search for lower electronic states, and on the coarse mesh, in our DFT code, 3 runs (191 to 192 atoms): 781 to 1,103 s each on 32 vCPUs (AMD EPYC).", "single points in PBEsol, RPBE, optB86b-vdW, in our DFT code, 3 runs (191 to 192 atoms): 510 to 593 s each on 8 vCPUs (AMD EPYC).", "relaxations of a reference crystal or molecule in each functional, in our DFT code, 8 runs (1 to 36 atoms): 7 to 60 s each on 8 vCPUs (AMD EPYC, Intel Xeon).", "a search for forms and paths with the learned potential PET-OMat-S 1.0, which only proposes structures (191 atoms): 2,268 s on 8 vCPUs (AMD EPYC).", "a stretch of the search for the lowest path, which is many r²SCAN relaxations and elastic bands, in our DFT code, 5 runs (191 atoms): 3,065 to 11,988 s each on 16 vCPUs (AMD EPYC, Intel Xeon).", "a stretch of the search for the lowest path, which is many r²SCAN relaxations and elastic bands, in our DFT code (191 atoms): 932 s on one H100.", "r²SCAN single points at the full cutoff, on the fine mesh with a search for lower electronic states, and on the coarse mesh, in our DFT code, 3 runs (191 atoms): 43 to 76 s each on one H100.", "single points in PBEsol, RPBE, optB86b-vdW, in our DFT code (191 atoms): 65 s on one H100.", "single points in HSE06, in our DFT code (191 atoms): 124 s on one H100.", "a search for single sites' forms with the learned potential PET-OMat-S 1.0, which only proposes structures, 2 runs (191 to 192 atoms): 402 to 1,089 s each on 4 vCPUs (AMD EPYC).", "r²SCAN relaxations of one site, in our DFT code, 2 runs (191 to 192 atoms): 166 to 1,036 s each on 8 vCPUs (AMD EPYC)."]}